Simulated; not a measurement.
{"formula": "La12Ru3In2", "space_group": "I4/mmm", "property": "Mössbauer parameters", "of": {"nucleus": "99Ru"}, "method": {"name": "r²SCAN", "program": "dft", "known_error": "In our tests its isomer shifts missed 11 measured ones by 0.06 mm/s on average, of a range of 1.9."}, "notes": ["The parameters are for atoms at rest. Velocities are for the γ ray of 89.4 keV. The coupling is eQVzz, for the excited level's tabulated quadrupole moment Q of +231 mb (Stone, IAEA, INDC(NDS)-0833, 2021). A site's number counts its element's sites in the structure's order.", "The isomer shift is against Ru metal, from the density at the nucleus by a straight line that is fitted to the measured shifts of 11 sites. Four of those are complex ions, which we calculated in salts of our own choice. We haven't compared this nucleus's calculated couplings with measured ones.", "Spin–orbit coupling is left out, which can move the gradients at and beside In. In our tests it moved some heavy elements' by next to nothing, and Bi's in Bi₂Se₃ by over half."], "values": {"sites": {"Ru1": {"isomer_shift_mm_per_s": 0.04, "quadrupole_coupling_mm_per_s": 0.57, "Vzz_1e21_V_per_m2": 7.41, "asymmetry": 0, "Vzz_axis": "along c"}, "Ru2": {"isomer_shift_mm_per_s": 0.17, "quadrupole_coupling_mm_per_s": -0.34, "Vzz_1e21_V_per_m2": -4.44, "asymmetry": 0, "Vzz_axis": "along c (towards a neighbouring Ru)"}}, "mean_isomer_shift_mm_per_s": 0.13}, "structure": {"cell": {"a": 10.185, "c": 10.411}, "sites": [["La", "8h", 0.3194, 0.3194, 0], ["La", "16n", 0, 0.2394, 0.185], ["Ru", "2a", 0, 0, 0], ["Ru", "4e", 0, 0, 0.3488], ["In", "4c", 0, 0.5, 0]], "relaxed_in": "r²SCAN", "starting_structure": "a guess, made by putting other elements into a known structure and scaling its cell"}, "ground_state": {"method": "r²SCAN", "program": "dft", "energy_above_hull_meV_per_atom": 81, "magnetic_order": "none"}, "notes_on_the_results": {"notes": ["By Löwdin's projections, Ru1's d orbitals hold 7.40 electrons, and dxy + dx²−y² − (dxz + dyz)/2 − dz² is +0.10, with z along the axis of Vzz; Ru2's d orbitals hold 7.45 electrons, and dxy + dx²−y² − (dxz + dyz)/2 − dz² is +0.02, with z along the axis of Vzz. These counts move charge from anions to cations, so they compare only between sites with like neighbours, and to about 0.03 electron. A positive imbalance makes Vzz more positive, but uneven p orbitals, which aren't counted, often outweigh it."]}, "run_times": {"this_property": ["r²SCAN single point with electric field gradients, 2 runs (17 atoms): 19 s (7×7×7 k-mesh) and 39 s (192 k-points) on 16 vCPUs.", "r²SCAN single point (17 atoms, 192 k-points): 38 s on 16 vCPUs (Intel Xeon).", "Together these used 26 vCPU-minutes."]}}